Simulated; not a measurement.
{"formula": "Y2O2(CN2)", "space_group": "P6_3/mmc", "property": "electronic permittivity and Born charges", "method": {"name": "HSE06 perturbation theory, with the ions held, on the structure from r²SCAN", "program": "dft", "known_error": "In our tests of HSE06 on 19 crystals without moments, the electronic permittivity was typically 2% from the measured one, and at worst 35% too low."}, "notes": ["Those differ slightly, which adds to the error of any difference between the runs, and can by itself fail a check.", "The indices and the reflectance, at normal incidence, hold well below the gap and above the vibrations, and the polarisability is by Clausius and Mossotti's relation. A single permittivity is a mean over directions, and the single index and the reflectance follow from the mean electronic permittivity. The principal indices are listed lowest first, and the birefringence is their spread.", "Tensors have x along a and y in the plane of a and b, and a Born tensor is that of the atom at its site's listed position, with a row for each direction of the field.", "The structure's stability wasn't tested in HSE06.", "The remaining notes are on the crystal's structure and ground state.", "The gap in r²SCAN is typically 20 to 30% too narrow, by our tests."], "caution": "Some of these results are doubtful; see the notes after them.", "values": {"electronic_permittivity": 3.64, "refractive_index": 1.91, "principal_refractive_indices": [1.809, 1.809, 2.092], "birefringence": 0.284, "reflectance_below_the_gap": 0.097, "electronic_polarisability_Å3_per_formula_unit": 10.9, "electronic_permittivity_tensor": [[3.27, 0, 0], [0, 3.27, 0], [0, 0, 4.38]], "born_charges_e": [{"site": "Y", "mean": 3.82, "tensor": [[3.73, 0, 0], [0, 3.73, 0], [0, 0, 3.99]]}, {"site": "C", "mean": 1.63, "tensor": [[-0.08, 0, 0], [0, -0.08, 0], [0, 0, 5.07]]}, {"site": "O", "mean": -2.55, "tensor": [[-2.49, 0, 0], [0, -2.49, 0], [0, 0, -2.66]]}, {"site": "N", "mean": -2.09, "tensor": [[-1.2, 0, 0], [0, -1.2, 0], [0, 0, -3.86]]}]}, "structure": {"cell": {"a": 3.707, "c": 16.368}, "sites": [["Y", "4f", "1/3", "2/3", 0.0887], ["C", "2b", 0, 0, 0.25], ["O", "4f", "1/3", "2/3", 0.5516], ["N", "4e", 0, 0, 0.175]], "relaxed_in": "r²SCAN", "starting_structure": "a calculated one from the Materials Project"}, "ground_state": {"method": "r²SCAN", "program": "dft", "energy_above_hull_meV_per_atom": 0, "magnetic_order": "none"}, "notes_on_the_results": {"notes": ["The field's k-mesh was a little too coarse. So HSE06's response is corrected by two thirds of the change that r²SCAN shows from that mesh to a converged one, since HSE06's electronic permittivity changed by about that share in our tests. Uncorrected, the mean electronic permittivity is 3.63."]}, "run_times": {"this_property": ["HSE06 single point (14 atoms, 16 k-points): 8 s on 16 vCPUs (AMD EPYC).", "HSE06 DFPT permittivity and Born charges with their ground state (14 atoms, 16 k-points): 2.2 min on 16 vCPUs (AMD EPYC).", "r²SCAN DFPT permittivity and Born charges with their ground state (14 atoms, 16 k-points): 28 s on 4 vCPUs (AMD EPYC).", "r²SCAN DFPT permittivity and Born charges with their ground state (14 atoms, 72 k-points, further k-points of its own for the field's response): 12 s on 16 vCPUs (AMD EPYC).", "Together these used 42 vCPU-minutes."]}}